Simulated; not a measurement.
{"formula": "Hg2CdZnS4", "space_group": "I-42m", "property": "point defect", "of": {"defect": "In on Cd's site"}, "method": {"name": "r²SCAN supercell at one k-point, searched from several starting structures in PBEsol, corrected for its size, and set against HSE06's band edges", "program": "VASP 6.6.1, with our DFT code for the band edges and the permittivity, and pydefect 0.10.1 for the correction"}, "notes": ["Charges from +1 to −1 were calculated, in a supercell of 48 atoms whose images lie 10.8 Å apart. There, at one mean-value k-point, away from Γ, VASP relaxed ten defect structures with PBEsol, and then, with r²SCAN, the best at each charge that the defect held. A relaxation stops, often at its first step in the second functional, once it is predicted to gain under 4 meV more in the first or 8 meV in the second, and that gain is counted. One that runs out of steps may have up to 50 meV left. The size correction (after Kumagai and Oba) uses a static permittivity of 12.9 to 16.5 by axis.", "Only the nearest neighbours are listed, so longer bonds may be left out."], "caution": "Some of these results are doubtful; see the notes after them.", "structure": {"cell": {"a": 5.783, "c": 11.514}, "sites": [["Hg", "4d", 0, 0.5, 0.25], ["Cd", "2a", 0, 0, 0], ["Zn", "2b", 0, 0, 0.5], ["S", "8i", 0.2349, 0.2349, 0.3835]], "relaxed_in": "r²SCAN", "starting_structure": "a calculated one from the Alexandria database"}, "values": {"host_band_gap_eV": 1.37, "stable_charges": [1, 0], "transition_levels": [{"charges": "+1/0", "above_valence_band_eV": 1.36, "below_conduction_band_eV": 0.01, "kind": "shallow donor"}], "formation_energy_with_fermi_level_at_valence_band_top_eV": {"+1": -1.07, "0": 0.29}, "formation_energy_with_fermi_level_in_mid_gap_eV": -0.39, "growth_for_these_energies": {"favours_the_defect": "most", "chemical_potentials_from_elements_at_0_K_eV": {"In": -1.32, "Cd": -1.14}, "in_equilibrium_with": ["the phases into which the crystal would decompose, in its place", "elemental Hg", "solid CdS from the Materials Project", "solid HgS from the Materials Project", "solid CdIn₂S₄ from the Materials Project"]}}, "ground_state": {"method": "r²SCAN", "program": "our DFT code", "energy_above_hull_meV_per_atom": 24, "magnetic_order": "none"}, "repeats": [{"of": "the study of a defect", "report": ["With r²SCAN, our DFT code recomputed the charge states that are stable or nearly so, on VASP's structures, with its own PAW files and elemental energies. The conditions of growth, the permittivity and HSE06's shift of the band edges weren't recomputed. Our DFT code's orbitals weren't examined, so VASP's runs decide which states count, and which of them move with a band edge. VASP's values are in brackets. Counting from the valence-band top, it has (+1/0) shallow, under 0.01 eV from the conduction-band bottom by a hydrogen-like model (shallow, under 0.01 eV from the conduction-band bottom by a hydrogen-like model). The defect's formation energy in mid-gap is −0.38 eV (−0.39 eV). A shallow level comes from our DFT code's own mass, but the search for a deeper state wasn't repeated.", "VASP finds no acceptor level, and the states that our DFT code repeated give none. A shallow level is a hydrogen-like estimate from our DFT code's own mass, and the search for a deeper state wasn't repeated."], "run_times": {"this_calculation": ["Our DFT code, r²SCAN single point, 2 runs (48 atoms, 1 k-point): 13 s and 18 s (charged cell) on 4 vCPUs (AMD EPYC).", "pydefect, finite-size charge corrections: 2 s on 4 vCPUs (AMD EPYC).", "Our DFT code, r²SCAN single point with band energies (8 atoms, 5×5×5 k-mesh, bands at 26 k-points): 11 s on 4 vCPUs (AMD EPYC).", "Together these used 2.9 vCPU-minutes."]}}], "notes_on_the_results": {"notes": ["Aligned by the mean electrostatic potential, HSE06's valence-band top lies 0.37 eV below r²SCAN's, and its conduction-band bottom 0.24 eV above r²SCAN's, whose gap is 0.76 eV with the supercell's settings. These values leave out spin–orbit coupling, which hardly changes the ground state's gap. Unless it is said below, a deep level stays put while those edges move, so its depth changes by that edge's shift.", "The level (+1/0) is shallow: no deeper state of its electron was found by a search that began in PBEsol, and a hydrogen-like model with a calculated band mass of 0.12 free-electron masses binds it by under 0.01 eV.", "At a charge of +1, it has 4 S at 2.50 Å, where Cd had 4 S at 2.55 Å.", "These energies put the crystal 24 meV per atom above its competing phases of other formulas, which is within the functional's error, so it is taken as level with them, which narrows the chemical potentials' range or fixes them.", "At a charge of −1 the extra electrons spread widely from each of the search's usual starting structures that settled in PBEsol, whose conduction band lies too low. So three distorted starting structures were relaxed again at a k-point where that band lies 0.68 eV higher. The lowest structure that kept those electrons localised was relaxed in r²SCAN at the usual k-point, and kept them there too.", "With the Fermi level at the valence-band top, the formation energy is 3.47 eV at a charge of −1. By these runs that charge is never stable, and in a larger cell the defect may not keep it.", "With the Fermi level less than 1.07 eV above the valence-band top its energy is below zero, so it would form until it had pushed the Fermi level back.", "The remaining notes are on the crystal's structure and ground state.", "Without spin–orbit coupling, a narrow gap in r²SCAN of a compound of Sb, Te, Hg or Tl can be too wide as well as too narrow."], "on_the_method": {"known_error": "Twenty donors' levels were 0.15 eV from measured ones on average, but the seven deeper than 0.1 eV were 0.4 off and the worst 1.4; formation energies were 0.5 eV off for Schottky and Frenkel pairs, nearly all in halides, and a like calculation of neutral oxygen vacancies was 0.8 eV off."}}, "run_times": {"this_property": ["Our DFT code, HSE06 single point (8 atoms, 75 k-points): 32 s on 16 vCPUs (AMD EPYC).", "Our DFT code, r²SCAN single point with band energies (8 atoms, 5×5×5 k-mesh, bands at 4 k-points): 8 s on 4 vCPUs (AMD EPYC).", "Our DFT code, r²SCAN DFPT Γ-point phonons, permittivity and Born charges with their ground state (8 atoms, 200 k-points, further k-points of its own for the field's response): 52 s on 16 vCPUs (AMD EPYC).", "pydefect, finite-size charge corrections, 10 runs: 2 to 3 s each on 4 vCPUs (AMD EPYC), summing to 28 s.", "Its runs, timed or not, include those on the perfect crystal, and any on an element, but not those behind its hull of competing phases."]}}